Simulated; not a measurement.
{"formula": "Sc2Nb3Si3", "space_group": "Amm2", "property": "plasma frequency and Fermi velocity", "method": {"name": "r²SCAN", "program": "The DFT code and BoltzTraP2 26.3.1", "known_error": "In our tests on 28 metals, its plasma frequencies missed the measured ones by 13% in the median and were mostly too high, most of all in the magnets Fe and FeSn, at 1.7 and 2.6 times the measured."}, "notes": ["BoltzTraP2 interpolated the bands from 345 irreducible k-points. The sums over the Fermi surface are at 300 K, without spin–orbit coupling. The plasma frequency is Drude's, unscreened. All electrons are taken to have one mean free path λ, which isn't calculated. Correlations that make electrons heavier are left out."], "structure": {"cell": {"a": 5.346, "b": 13.473, "c": 7.69}, "sites": [["Sc", "2a", 0, 0, 0], ["Sc", "2b", 0.5, 0, 0.4932], ["Sc", "4d", 0, 0.1256, 0.3691], ["Nb", "4e", 0.5, 0.1321, 0.111], ["Nb", "8f", 0.2496, 0.1668, 0.7438], ["Si", "2a", 0, 0, 0.6405], ["Si", "2b", 0.5, 0, 0.8554], ["Si", "4d", 0, 0.197, 0.0459], ["Si", "4e", 0.5, 0.1957, 0.438]], "relaxed_in": "r²SCAN", "starting_structure": "a calculated one from the Materials Project"}, "values": {"plasma_frequency_eV": 2.02, "rms_fermi_velocity_1e5_m_per_s": 2.77, "resistivity_times_mean_free_path_1e-16_ohm_m2": 38.0, "lowest_plasma_frequency_eV": 1.44, "highest_plasma_frequency_eV": 2.67, "resistivity_times_mean_free_path_along_best_axis_1e-16_ohm_m2": 26.2, "resistivity_times_mean_free_path_along_worst_axis_1e-16_ohm_m2": 56.1}, "ground_state": {"method": "r²SCAN", "program": "dft", "energy_above_hull_meV_per_atom": 25, "magnetic_order": "none"}, "notes_on_the_results": {"notes": ["The plasma frequency is 2.67 eV along a, 1.76 along c and 1.44 along b, with a root mean square of 2.02. On their own k-mesh, these sums have 0.35 states per eV and atom at the Fermi level.", "The resistivity times λ is 26.2 × 10⁻¹⁶ Ω m² along a, 43.6 along c and 56.1 along b, with a harmonic mean of 38.0."]}, "run_times": {"this_property": ["r²SCAN single point with band energies, 5 runs (16 atoms, 150 k-points): from 15 s (bands at 56 k-points) to 54 s (bands at 320 k-points) on 16 vCPUs (AMD EPYC), summing to 2.9 min.", "BoltzTraP2, band interpolation and Boltzmann transport, 3 runs (16 atoms, 7 bands): from 2 s (137 irreducible k-points) to 3 s (345 irreducible k-points) on 4 vCPUs (AMD EPYC), summing to 8 s.", "Together these used 47 vCPU-minutes."]}}